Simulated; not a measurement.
{"title": "Diffusion of Sn through TiSi, by Si vacancies", "series": ["Guests in TiSi, on the Si site", "Sn in silicides, on a non-metal's site"], "method": "Plane-wave PAW DFT in our DFT code, in a neutral periodic cell of the ideal crystal, of fixed size, at 0 K, with no zero-point energy or spin–orbit coupling. The learned potential PET-MAD-S 1.6 proposed starting structures, and gives none of the values. r²SCAN relaxed them with quicker settings: a 2×2×2 k-mesh, a smearing of 0.2 eV, coarser grids, larger cores for a host's late metals, and plane waves that fade out around 390 eV. r²SCAN's energies are single points at those structures, on a 6×6×5 mesh (interpolated from a coarser one) with that cutoff at 390 eV and a search for lower electronic and magnetic states, and are extrapolated from a smearing of 0.1 eV to none. PBEsol, RPBE and optB86b-vdW gave single points on the coarse mesh, with spin only where r²SCAN has moments and with those structures stretched to each one's own lattice, and take r²SCAN's correction for the mesh.", "search": "The potential found 19 forms and tried 97 paths between them. r²SCAN then made 15 relaxations, screened the saddles that could matter by single points, and made 9 climbing-image elastic bands, from bent starts. No saddle's vibrations were calculated. The search allows one vacancy, within 5.0 Å of the guest, and at most one host atom on a wrong site, so it leaves out clusters of vacancies. This is diffusion through the perfect lattice, while in a real film grain boundaries are often much faster.", "definitions": "The migration barrier is the highest saddle of the lowest path found on which the guest can travel without end, over the defect's lowest form. The pair has to travel as a whole, so the vacancy must also get round the guest, or leave it and come back. A binding energy is positive where the two attract. The activation energies are the highest saddle over the lone guest on its site, with and without the cost of making the vacancy, and hold at low temperature while few guests are paired. But where a vacancy costs less than the binding energy, most guests on these sites are paired in equilibrium, so the one with equilibrium vacancies counts from the pair, and equals the migration barrier. Clusters aren't allowed for. A guest that prefers another sort of site has to pay that difference too. A removed host atom goes to a reservoir at either of two limits. Each is where the host meets that pure element (hexagonal close-packed Ti; diamond-cubic Si) or, if that comes first, where the other element's vacancies cost nothing. Each method has its own limits, which are named as in r²SCAN. These are outer bounds, which ignore antisites, the host's other compounds and any that the guest would form. A relaxation volume is by how much the defect would swell the crystal at a fixed shape (which the bulk modulus also assumes), and directions are on the conventional cell's three axes.", "known_errors": "Against measurements, the main method's activation energies with equilibrium vacancies, taken at a pure element's chemical potential or midway between the two and not at these records' narrower limits, were 51% off on average (2.25 eV, and at worst 101% too high, for Mo in MoSi₂) for 10 cases in TiC, ZrC, NbC, NiAl, MoSi₂, TiSi₂, CoSi₂ and TiN, and 9 were too high. That misses our mark for the values. The other functionals erred alike. The cell's size and the search's limits explain a part. The rest, which wasn't tested, is probably that real samples are off stoichiometry, and diffuse by clusters of defects or along boundaries. So diffusion in a real film may be many decades faster. The barrier wasn't checked apart from the other terms. In tests, a final mesh 1.6 times as dense moved 9 barriers by 0.01 eV on average (0.4% of their size, and 0.03 eV at most), and 21 vacancies' formation energies by 0.03 eV on average (1.4% of their size, and 0.13 eV at most). Cells of twice the size moved 14 barriers by 0.09 eV on average (3.0% of their size, and 0.39 eV at most), and 12 vacancies' formation energies by 0.07 eV on average (2.3% of their size, and 0.29 eV at most). VASP in our DFT code's place moved 7 barriers by 0.01 eV on average (0.3% of their size, and 0.02 eV at most), and 4 vacancies' formation energies by 0.01 eV on average (0.3% of their size, and 0.02 eV at most). The search can miss a lower path or form. Of 53 routes that a test searched again, twice as hard and with other potentials, 4 ended with a saddle or a resting form over 0.1 eV lower, and 2 with one that much higher, by up to 23% of the barrier. Binding energies are less sure in proportion. The denser mesh moved 7 of them by 0.03 eV on average (9% of their size, and 0.06 eV at most), and the larger cells moved 10 by 0.04 eV (10%, and 0.14 eV at most).", "host": {"name": "TiSi", "structure": "FeB type", "space_group": "Pnma (62)", "r²SCAN lattice constants, Å": [6.507, 3.631, 4.99], "r²SCAN bulk modulus, GPa": 155, "supercell": "96 sites, at least 11.91 Å from their images", "formation energy, eV per atom": {"r²SCAN": -0.81, "PBEsol": -0.85, "RPBE": -0.74, "optB86b-vdW": -0.77}, "r²SCAN mean Bader charges, e": {"Ti": 1.26, "Si": -1.26}, "r²SCAN chemical potentials, in eV from the pure elements'": {"Ti-rich": {"Ti": 0.0, "Si": -1.61}, "Si-rich": {"Ti": -1.61, "Si": 0.0}}}, "values": {"migration barrier, eV": {"r²SCAN": 3.67, "PBEsol": 3.52, "RPBE": 3.34, "optB86b-vdW": 3.4}, "vacancy's formation energy, eV": {"against pure Si": {"r²SCAN": 2.82, "PBEsol": 3.01, "RPBE": 2.55, "optB86b-vdW": 2.8}, "Ti-rich": {"r²SCAN": 1.21, "PBEsol": 1.3, "RPBE": 1.07, "optB86b-vdW": 1.25}, "Si-rich": {"r²SCAN": 2.82, "PBEsol": 3.01, "RPBE": 2.55, "optB86b-vdW": 2.8}}, "activation energy with equilibrium vacancies, eV": {"Ti-rich": {"r²SCAN": 4.25, "PBEsol": 4.22, "RPBE": 3.83, "optB86b-vdW": 4.08}, "Si-rich": {"r²SCAN": 5.86, "PBEsol": 5.93, "RPBE": 5.31, "optB86b-vdW": 5.62}}, "binding energy of the lowest pair, eV": {"r²SCAN": 0.62, "PBEsol": 0.6, "RPBE": 0.59, "optB86b-vdW": 0.58}, "activation energy at a fixed concentration of vacancies, eV": {"r²SCAN": 3.04, "PBEsol": 2.92, "RPBE": 2.75, "optB86b-vdW": 2.82}, "r²SCAN binding energy of a pair 4.91 Å apart, partly with the quicker settings, eV": 0.04, "the path's highest hop that moves the guest": {"in which": "the guest moves 3.18 Å", "its top over the lowest pair, eV": {"r²SCAN": 2.96, "PBEsol": 2.81, "RPBE": 2.66, "optB86b-vdW": 2.73}}, "directions": "That barrier is for travel along [1 0 0] or any equivalent. A vacancy that goes further than 5.0 Å from the guest wasn't tried, and might open more directions at that barrier.", "migration barrier in all three dimensions (an upper bound), eV": {"r²SCAN": 3.89, "PBEsol": 3.73, "RPBE": 3.56, "optB86b-vdW": 3.6}, "agreement": "r²SCAN, PBEsol, RPBE and optB86b-vdW put the migration barrier from 3.34 to 3.67 eV, a spread of 9% of r²SCAN's value."}, "rates": {"about": "Each is log₁₀ of a rate in s⁻¹, as ν exp(−E/kT) with that functional's energy. ν is 6.8 THz, the frequency in a sine-shaped well of the limiting hop's r²SCAN height, length and mass. That leaves out the entropy and the number of equivalent hops, which can add two or more decades, and an error of 0.1 eV is 0.75 decades at 400 °C.", "one pair's passages over the highest saddle": {"100 °C": {"r²SCAN": -36.7, "PBEsol": -34.7, "RPBE": -32.3, "optB86b-vdW": -33.1}, "400 °C": {"r²SCAN": -14.6, "PBEsol": -13.5, "RPBE": -12.2, "optB86b-vdW": -12.6}, "800 °C": {"r²SCAN": -4.4, "PBEsol": -3.7, "RPBE": -2.9, "optB86b-vdW": -3.1}}}, "the lowest form, in r²SCAN": {"form": "The guest is on a site of Si, 0.29 Å from its centre. Empty site: Si (2.1 Å from the guest).", "guest's nearest atoms' distances, Å": {"Si": [2.56, 3.28], "Ti": [2.63, 2.64, 2.73, 2.77, 2.78, 2.82, 2.82]}, "guest's Bader charge, e": -1.13, "guest's Bader volume, Å³": 25.5, "guest's moment, μB": 0.02, "relaxation volume, Å³": 6.2, "atoms around the guest (x y z from it, Å)": "Si -0.54 -2.10 1.35; Ti -1.47 1.69 -1.38; Ti 2.03 1.68 -0.05; Ti 0.94 -0.31 2.55; Ti -2.45 -0.32 1.26; Ti 0.95 -0.24 -2.60; Ti -1.40 -2.09 -1.27; Ti 1.90 -2.09 -0.04; Si 0.01 3.28 -0.04; Si -3.20 -0.24 -1.19"}, "the highest saddle, in r²SCAN": {"on a hop in which": "an atom of Si moves 3.35 Å", "that atom's nearest atoms' distances, Å": {"Ti": [2.27, 2.28, 2.53, 2.73, 2.83]}, "guest's nearest atoms' distances, Å": {"Si": [2.54, 2.55, 3.25], "Ti": [2.62, 2.68, 2.68, 2.68, 2.69, 2.82, 2.87]}, "guest's Bader charge, e": -0.91, "guest's Bader volume, Å³": 21.6, "guest's moment, μB": 0.0, "relaxation volume, Å³": 15.6, "atoms around the guest (x y z from it, Å)": "Si -0.65 -1.87 1.59; Si -0.65 1.89 1.58; Ti 0.86 -0.44 -2.44; Ti 1.82 1.95 0.16; Ti -1.44 1.96 -1.13; Ti -1.52 -1.90 -1.12; Ti 1.88 -1.91 0.16; Ti 0.80 0.02 2.71; Ti -2.47 0.02 1.45; Si 0.92 1.84 -2.52; Si 3.14 0.09 -1.10; Si -3.25 0.03 -0.99"}, "path": {"about": "Energies here are r²SCAN's with the quicker settings, over form A, which is the lowest with the final ones. These hops can be repeated without end, and each round advances the guest by 3.25 Å along [1 0 0] on average.", "forms": {"A": {"energy, eV": 0.0, "form": "The guest is on a site of Si, 0.29 Å from its centre. Empty site: Si (2.1 Å from the guest)."}, "B": {"energy, eV": 0.52, "form": "The guest is on a site of Si, 0.18 Å from its centre. Empty site: Si (4.8 Å from the guest)."}, "C": {"energy, eV": 0.63, "form": "The guest is on a site of Si, 0.14 Å from its centre. Empty site: Si (3.9 Å from the guest)."}, "D": {"energy, eV": 0.6, "form": "The guest is on a site of Si, 0.15 Å from its centre. Empty site: Si (4.0 Å from the guest)."}, "E": {"energy, eV": 0.54, "form": "The guest is on a site of Si, 0.2 Å from its centre. Empty site: Si (3.2 Å from the guest)."}, "F": {"energy, eV": 0.64, "form": "The guest is on a site of Si, 0.14 Å from its centre. Empty site: Si (3.4 Å from the guest)."}, "G": {"energy, eV": 0.6, "form": "The guest is on a site of Si, 0.13 Å from its centre. Empty site: Si (4.9 Å from the guest)."}}, "hops": [{"from": "B", "to": "C", "in which": "an atom of Si moves 2.19 Å", "top, eV": 1.47}, {"from": "C", "to": "D", "in which": "an atom of Si moves 3.35 Å", "top, eV": 3.65}, {"from": "D", "to": "E", "in which": "an atom of Si moves 2.16 Å", "top, eV": 1.37}, {"from": "E", "to": "F", "in which": "the guest moves 3.18 Å", "top, eV": 2.93}, {"from": "F", "to": "G", "in which": "an atom of Si moves 2.17 Å", "top, eV": 1.46}, {"from": "G", "to": "C", "in which": "an atom of Si moves 3.33 Å", "top, eV": 3.54}, {"from": "C", "to": "B", "in which": "an atom of Si moves 2.19 Å", "top, eV": 1.47}]}, "run_times": ["r²SCAN relaxation of the perfect supercell, in our DFT code (96 atoms): 67 s on 16 vCPUs (AMD EPYC).", "r²SCAN single points at the full cutoff, on the fine mesh with a search for lower electronic states, and on the coarse mesh, in our DFT code, 8 runs (95 to 96 atoms): 22 to 41 s each on one H100.", "single points in PBEsol, RPBE, optB86b-vdW, in our DFT code, 4 runs (95 to 96 atoms): 11 to 77 s each on one H100.", "relaxations of a reference crystal or molecule in each functional, in our DFT code, 8 runs (2 to 8 atoms): 5 to 53 s each on 8 vCPUs (AMD EPYC).", "a search for forms and paths with the learned potential PET-MAD-S 1.6, which only proposes structures (95 atoms): 918 s on 8 vCPUs (AMD EPYC).", "a stretch of the search for the lowest path, which is many r²SCAN relaxations and elastic bands, in our DFT code (95 atoms): 137 s on one H100.", "a search for single sites' forms with the learned potential PET-MAD-S 1.6, which only proposes structures, 2 runs (95 to 96 atoms): 47 to 282 s each on 4 vCPUs (Intel Xeon).", "r²SCAN relaxations of one site, in our DFT code, 2 runs (95 to 96 atoms): 43 to 70 s each on 8 vCPUs (AMD EPYC)."]}